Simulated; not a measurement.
{"formula": "ScZr2Ni9", "space_group": "P4/mmm", "property": "optical response and colour of a metal", "method": {"name": "r²SCAN", "program": "dft", "known_error": "In our tests on 21 metals, its reflectance near 633 nm missed the measured one by 4 percentage points in the median, but by 19 to 28 in copper, TiN and AuAl₂, and in an earlier test by 38 in VN."}, "notes": ["The spectrum is that of independent particles, without local fields or spin–orbit coupling. The free electrons' damping isn't calculated, but taken as 0.1 eV. The transitions between bands are smeared by 0.1 eV, and their lifetimes, which would smooth peaks and dips, are left out.", "A reflectance is a flat surface's at normal incidence, and the colour is that of its mirror reflection in daylight. They and ε are means over polarisations. The film is free-standing and has that mean ε, and the sunlight is AM1.5G. The sphere is far smaller than the wavelength, and a value for a range is a mean over photon energy. The dip is the lowest clear local minimum from 390 to 750 nm, and its place is only rough.", "The lowest plasmon is taken as the first energy at which ε₁ rises through zero with an ε₂ under 2, or under 5 if that zero is sharp. The strongest peak of energy loss can lie far higher. Over 8 eV ε₁ often grazes zero, so the plasmon can be many eV wide, and another zero could have counted. Its energy hasn't been tested against measurement."], "values": {"unscreened_plasma_energy_of_free_electrons_eV": 3.33, "least_unscreened_plasma_energy_over_polarisations_eV": 3.17, "polarisation_of_plasmon_and_onset": "none, as they are those of the mean ε", "lowest_plasmon_eV": 9.81, "interband_onset_eV": null, "reflectance_percent": {"450 nm": 60, "550 nm": 64, "633 nm": 65, "650 nm": 65}, "permittivity_at_633_nm": {"ε1": 6.0, "ε2": 48}, "dip_in_reflectance": {"wavelength_nm": 480, "reflectance_percent": 59}, "interband_ε2": {"0.5 eV": 4.0, "0.75 eV": 3.9, "1 eV": 11, "1.25 eV": 19, "1.5 eV": 43, "2 eV": 46, "3 eV": 26, "5 eV": 7.6}, "colour_CIELAB": {"L*": 84, "a*": 1, "b*": 3, "C*": 3}, "sunlight_absorbed_by_an_opaque_piece_percent": 41, "daylight_through_a_10_nm_film_percent": 11, "width_of_hyperbolic_range_eV": 0.0, "absorption_of_a_small_sphere_in_water_um2_per_um3": {"400 to 700 nm": 8.2, "700 to 1350 nm": 1.5}, "mean_interband_ε2_from_800_to_2500_nm": 15}, "structure": {"cell": {"a": 3.701, "c": 11.085}, "sites": [["Sc", "1a", 0, 0, 0], ["Zr", "2g", 0, 0, 0.3302], ["Ni", "1c", 0.5, 0.5, 0], ["Ni", "2e", 0, 0.5, 0.5], ["Ni", "2h", 0.5, 0.5, 0.3336], ["Ni", "4i", 0, 0.5, 0.1654]], "relaxed_in": "r²SCAN", "starting_structure": "a calculated one from the Alexandria database"}, "ground_state": {"method": "r²SCAN", "program": "dft", "energy_above_hull_meV_per_atom": 26, "magnetic_order": "none"}, "notes_on_the_results": {"notes": ["The free electrons' plasma energy is 3.33 eV (3.4 across c and 3.2 along c). The mean ε₁ first rises through zero at 0.56 eV, but with an ε₂ of 9.2 that is too damped to count as a plasmon. The lowest zero that is sharp, or has little loss, is the plasmon at 9.81 eV.", "Up to 8 eV, the mean ε₂ of the transitions between bands has a local peak of 52 at 1.8 eV. It is already over 1 at 0.3 eV, the lowest energy that is looked at, so no onset is given. A clear window, in which it stays under 1 just above the plasmon, is looked for only where the plasmon lies under 5 eV.", "Between 0.5 and 5 eV, a small sphere of it in water absorbs with its most prominent peak at 0.55 eV, where its cross-section for each volume is 5.9 μm² per μm³ and ε is −1.8 + 9.4i for the polarisation that absorbs most. By 5 eV that cross-section has risen further, to 65. The sphere's plasmon needs ε₁ near −3.5 and a small ε₂.", "From 2.46 eV to 2.61 eV, ε₁ is negative for one polarisation and positive for another, and that is the widest of several such stretches. But to count as hyperbolic it has to be larger in size than ε₂ in both, and no such range is 0.05 eV wide. Within that stretch it comes nearest at 2.52 eV, where ε is −1.7 + 28i across c and 0.99 + 29i along c."]}, "run_times": {"this_property": ["r²SCAN single point with independent-particle optics (12 atoms, 392 k-points, 208 bands, k·p interpolation between the k-points): 5.6 min on 4 vCPUs (Intel Xeon)."]}}